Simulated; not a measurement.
{"material": "amorphous SiO₂/largely crystalline HfO₂ with an oxide layer of Be", "family": "dipole layers between amorphous silica and largely crystalline hafnia", "design": {"dopant": "Be", "codopant": null, "share": 50}, "added_cations_1e14_per_cm2": {"Be": 7.26}, "method": "Learned potentials made this structure. NEP89 quenched the two films, and PET-MAD relaxed them, and then, with every mass set to 25 u, melted the middle of the stack at 5000 K, held it at 3200 K for 4.5 ps, cooled it to 1400 K in 9 ps and then to 100 K, and relaxed it. r²SCAN at 500 eV (PAW, Γ point, dipole correction) then relaxed it for up to 12 steps, towards 0.12 eV/Å. Atoms tagged 0 stayed where the potentials put them, and those tagged 2 moved as one body. The undoped stacks' and crystalline oxides' values were calculated beforehand in the DFT code, with the same PAW files. A threshold shift is the vacuum step of a blank, which is the same stack with a layer of HfO₂, less this stack's.", "check_against_measurements": "This method missed its check: for six elements, differences between mean shifts were 0.32 V off, where 0.25 was allowed and predicting no change gives 0.44. That supports a large change's direction, and not its size. The other quantities are unchecked. No measured shift was compared for Be.", "limits": "There is no silicon channel, gate metal or fixed charge, and the layer was put at the interface by hand. The potentials have no explicit long-range electrostatics. PET-MAD's energies favour large dipoles more than r²SCAN's do, so it probably exaggerates differences between layers. The slab's free faces can set its gap. The melt's height is fixed by an assumed volume for each oxide, which the added thickness mostly repeats.", "note": "This is one small glass. Its step scatters from glass to glass by 0.6 to 1.2 V, depending on the layer, so only the mean of many is a prediction. A state's shares are as the DFT code divides it among the atoms, and another division would give other shares.", "zero_of_the_shifts": "The blank only adds HfO₂ to HfO₂, which should shift nothing, yet its vacuum step lies 0.26 ± 0.05 V from that of the stack with no layer, for an unknown cause. So the zero of these shifts is unsure by about that much, and those from the blank were mostly more negative than the measured ones.", "threshold_shift_of_all_cells_V": {"mean": 0.151, "standard_error": 0.078, "cells": 127, "mean_from_the_stack_with_no_layer": 0.411}, "r2SCAN": {"vacuum_step_hafnia_less_silica_eV": -1.919, "slab_gap_eV": 4.351, "highest_filled_state_shares": {"Si": 0.03, "O": 0.94, "Hf": 0.01, "Be": 0.02}, "lowest_empty_state_shares": {"Si": 0.0, "O": 0.39, "Hf": 0.61, "Be": 0.0}, "threshold_shift_V": 0.439, "largest_force_left_eV_per_angstrom": 0.116, "dopants": {"Be": {"effective_coordination_number": 3.39, "oxygen_bond_angstrom": 1.614, "share_of_its_oxygens_on_Si": 0.46, "share_of_its_oxygens_on_Hf": 0.67}}, "Si_O_Si_bridges": 41, "oxygens_on_one_Si": 14, "O_O_bonds": 0}, "structure_from_the_learned_potentials": {"cell_angstrom": [10.5, 10.5, 28.0], "elements": "Si O Si O O O O O O Si O O Si O O O Si O O O Si O O O Si O O O O O Si O Si Si Si Si Si Si O O O O O Si Si O O O Si O O Si O Si Si O O Si O Si O O O O Si O O O O O Si O O Hf O O O O O O O O Hf Hf O Hf O O Hf O O O O O O O O O Hf Hf Hf Hf Hf Hf Hf O Hf O O O O O Hf Hf Hf Hf O O O Hf O O O Hf O O O Hf O O O O O Hf Hf O O O O Hf O Hf O O Be O O O Be O O Be Be Be Be O Be O Be O", "tags": "0010100110000100011111110000010100001110001101101101011001100100011011102112212211121121212121122212121112211112112122112222112222121221121212211111111111111111", "positions_angstrom": [[4.132, 8.754, 6.19], [2.688, 8.373, 5.488], [6.063, 8.892, 13.529], [7.721, 10.191, 6.551], [7.572, 5.895, 12.251], [3.812, 10.216, 6.798], [1.936, 1.716, 6.308], [4.168, 2.935, 10.447], [5.082, 9.705, 10.506], [5.612, 3.394, 6.902], [0.353, 2.418, 8.398], [10.269, 0.332, 6.904], [8.254, 7.881, 8.725], [9.404, 2.656, 10.576], [8.756, 3.938, 8.16], [3.432, 5.638, 8.608], [9.342, 2.672, 8.992], [1.692, 3.628, 10.088], [2.866, 9.388, 11.925], [6.803, 9.973, 12.465], [4.149, 8.611, 11.284], [6.351, 1.488, 10.532], [0.162, 4.028, 17.533], [2.28, 1.348, 11.242], [0.407, 1.832, 6.86], [3.043, 1.366, 8.578], [9.001, 9.326, 8.708], [4.945, 4.82, 6.479], [0.233, 7.231, 5.81], [2.8, 0.502, 14.011], [9.237, 6.753, 6.248], [3.604, 7.659, 10.143], [8.638, 3.799, 6.534], [2.546, 6.866, 9.233], [3.883, 5.871, 7.053], [1.753, 7.31, 6.335], [2.971, 0.433, 12.386], [9.454, 0.592, 14.386], [4.605, 0.854, 12.463], [9.83, 2.774, 6.033], [2.514, 5.866, 6.158], [5.71, 3.415, 8.506], [1.471, 6.25, 10.23], [1.463, 4.778, 13.975], [7.04, 8.724, 6.332], [9.095, 9.504, 14.58], [0.272, 3.749, 14.627], [8.46, 1.379, 8.514], [5.735, 2.941, 10.038], [9.59, 1.119, 12.893], [4.424, 7.41, 7.078], [8.885, 6.522, 11.433], [5.634, 8.903, 5.528], [7.189, 4.307, 12.221], [0.902, 4.866, 10.841], [9.16, 6.843, 7.871], [8.917, 5.226, 5.82], [2.72, 2.332, 9.984], [9.702, 7.426, 12.485], [3.354, 1.25, 7.009], [6.888, 8.104, 7.854], [9.797, 5.289, 10.841], [7.098, 3.296, 6.237], [4.581, 2.198, 6.498], [8.854, 0.055, 7.664], [0.456, 0.812, 15.152], [5.294, 9.809, 14.6], [1.863, 7.658, 7.955], [8.168, 7.355, 10.234], [6.792, 3.968, 10.695], [5.826, 0.287, 11.452], [8.114, 7.74, 5.585], [9.094, 1.63, 22.458], [1.726, 8.237, 17.078], [7.618, 3.299, 16.956], [6.285, 1.628, 22.508], [9.095, 5.132, 22.455], [10.433, 8.97, 18.117], [1.355, 3.379, 20.696], [3.85, 8.628, 22.459], [7.935, 8.647, 18.889], [2.466, 4.873, 18.796], [6.638, 1.529, 16.388], [10.389, 10.377, 22.084], [5.15, 1.357, 17.782], [3.794, 3.371, 18.263], [3.845, 1.635, 22.454], [6.383, 7.143, 17.47], [7.722, 1.63, 20.985], [2.599, 2.921, 16.671], [3.886, 6.878, 20.499], [5.107, 3.728, 16.683], [9.101, 8.631, 22.458], [10.156, 1.542, 17.726], [2.967, 4.321, 14.301], [3.842, 5.132, 22.459], [6.284, 5.128, 22.509], [3.88, 3.386, 20.499], [6.539, 5.136, 17.208], [5.139, 6.879, 22.084], [4.454, 7.16, 18.443], [2.474, 5.13, 20.983], [0.804, 2.504, 16.267], [9.252, 7.153, 18.197], [4.844, 3.907, 14.689], [6.605, 3.379, 20.695], [10.392, 6.879, 22.08], [5.127, 5.163, 18.633], [7.088, 7.923, 14.379], [7.46, 9.934, 16.837], [7.891, 1.547, 18.88], [9.131, 3.378, 20.501], [10.058, 7.506, 14.443], [9.023, 3.222, 18.39], [7.722, 5.13, 20.984], [3.76, 10.498, 18.305], [9.134, 10.378, 20.5], [1.036, 5.13, 22.506], [1.085, 6.22, 14.531], [9.048, 10.388, 18.341], [1.035, 1.628, 22.512], [6.291, 8.631, 22.51], [6.608, 10.378, 20.692], [5.134, 3.38, 22.082], [5.053, 8.029, 12.525], [2.752, 8.626, 18.882], [6.61, 6.88, 20.698], [5.142, 10.378, 22.083], [1.358, 10.38, 20.696], [3.885, 10.376, 20.501], [2.547, 10.163, 16.69], [9.135, 6.881, 20.498], [0.609, 6.548, 17.772], [2.477, 8.63, 20.985], [2.471, 1.63, 20.985], [2.767, 1.668, 18.944], [6.224, 5.433, 15.187], [1.361, 6.881, 20.69], [5.862, 3.95, 13.026], [10.385, 3.378, 22.085], [8.352, 1.412, 15.265], [7.727, 8.63, 20.986], [1.042, 8.628, 22.507], [5.242, 9.072, 18.373], [4.567, 0.618, 14.224], [8.88, 7.643, 16.293], [8.821, 5.71, 14.549], [5.302, 1.884, 14.895], [8.026, 8.877, 15.604], [1.252, 4.646, 12.39], [1.108, 8.731, 15.201], [1.766, 10.254, 15.18], [1.178, 5.137, 18.004], [9.289, 4.316, 14.089], [9.229, 2.312, 12.041], [3.301, 7.033, 16.896], [6.654, 8.73, 17.812], [8.518, 3.562, 12.896], [7.334, 6.3, 14.457], [8.234, 5.24, 18.61]]}, "structure_after_r2SCAN": {"cell_angstrom": [10.5, 10.5, 28.0], "elements": "Si O Si O O O O O O Si O O Si O O O Si O O O Si O O O Si O O O O O Si O Si Si Si Si Si Si O O O O O Si Si O O O Si O O Si O Si Si O O Si O Si O O O O Si O O O O O Si O O Hf O O O O O O O O Hf Hf O Hf O O Hf O O O O O O O O O Hf Hf Hf Hf Hf Hf Hf O Hf O O O O O Hf Hf Hf Hf O O O Hf O O O Hf O O O Hf O O O O O Hf Hf O O O O Hf O Hf O O Be O O O Be O O Be Be Be Be O Be O Be O", "tags": "0010100110000100011111110000010100001110001101101101011001100100011011102112212211121121212121122212121112211112112122112222112222121221121212211111111111111111", "positions_angstrom": [[4.132, 8.754, 6.19], [2.688, 8.373, 5.488], [5.976, 8.999, 13.454], [7.721, 10.191, 6.551], [7.492, 5.971, 12.288], [3.812, 10.216, 6.798], [1.936, 1.716, 6.308], [4.126, 3.016, 10.418], [5.026, 9.816, 10.442], [5.612, 3.394, 6.902], [0.353, 2.418, 8.398], [10.269, 0.332, 6.904], [8.254, 7.881, 8.725], [9.434, 2.764, 10.56], [8.756, 3.938, 8.16], [3.432, 5.638, 8.608], [9.342, 2.672, 8.992], [1.665, 3.715, 9.991], [2.8, 9.479, 11.82], [6.735, 10.079, 12.418], [4.098, 8.706, 11.208], [6.339, 1.603, 10.548], [0.055, 4.202, 17.381], [2.203, 1.448, 11.174], [0.407, 1.832, 6.86], [3.043, 1.366, 8.578], [9.001, 9.326, 8.708], [4.945, 4.82, 6.479], [0.233, 7.231, 5.81], [2.711, 0.607, 13.911], [9.237, 6.753, 6.248], [3.6, 7.696, 10.106], [8.638, 3.799, 6.534], [2.546, 6.866, 9.233], [3.883, 5.871, 7.053], [1.753, 7.31, 6.335], [2.893, 0.52, 12.294], [9.386, 0.722, 14.292], [4.525, 0.936, 12.393], [9.83, 2.774, 6.033], [2.514, 5.866, 6.158], [5.71, 3.415, 8.506], [1.452, 6.294, 10.239], [1.371, 4.877, 13.844], [7.04, 8.724, 6.332], [9.018, 9.642, 14.47], [0.203, 3.877, 14.574], [8.46, 1.379, 8.514], [5.704, 3.034, 10.043], [9.557, 1.216, 12.798], [4.424, 7.41, 7.078], [8.804, 6.588, 11.393], [5.634, 8.903, 5.528], [7.151, 4.358, 12.167], [0.803, 4.904, 10.749], [9.16, 6.843, 7.871], [8.917, 5.226, 5.82], [2.685, 2.408, 9.924], [9.616, 7.532, 12.398], [3.354, 1.25, 7.009], [6.888, 8.104, 7.854], [9.706, 5.393, 10.74], [7.098, 3.296, 6.237], [4.581, 2.198, 6.498], [8.854, 0.055, 7.664], [0.369, 0.949, 15.062], [5.196, 9.903, 14.526], [1.863, 7.658, 7.955], [8.033, 7.387, 10.222], [6.783, 4.098, 10.623], [5.766, 0.385, 11.404], [8.114, 7.74, 5.585], [8.938, 1.863, 22.251], [1.616, 8.434, 16.932], [7.478, 3.51, 16.753], [6.128, 1.86, 22.301], [8.938, 5.365, 22.249], [10.317, 9.168, 17.989], [1.198, 3.611, 20.49], [3.694, 8.861, 22.252], [7.792, 8.855, 18.695], [2.338, 5.1, 18.598], [6.568, 1.671, 16.272], [10.233, 10.61, 21.878], [5.019, 1.633, 17.646], [3.696, 3.606, 18.079], [3.689, 1.868, 22.247], [6.242, 7.377, 17.231], [7.566, 1.862, 20.778], [2.521, 3.162, 16.48], [3.73, 7.11, 20.292], [4.964, 4.007, 16.5], [8.944, 8.863, 22.252], [10.036, 1.738, 17.618], [2.898, 4.453, 14.07], [3.686, 5.365, 22.253], [6.128, 5.361, 22.303], [3.723, 3.618, 20.292], [6.421, 5.375, 16.959], [4.983, 7.112, 21.878], [4.35, 7.384, 18.25], [2.317, 5.363, 20.776], [0.738, 2.637, 16.176], [9.144, 7.35, 18.047], [4.746, 4.02, 14.522], [6.449, 3.612, 20.489], [10.235, 7.112, 21.874], [5.037, 5.407, 18.448], [7.042, 8.04, 14.244], [7.333, 10.11, 16.647], [7.73, 1.75, 18.648], [8.975, 3.61, 20.295], [9.986, 7.628, 14.34], [8.88, 3.442, 18.184], [7.565, 5.362, 20.778], [3.641, 10.739, 18.127], [8.978, 10.61, 20.294], [0.879, 5.362, 22.3], [1.021, 6.346, 14.347], [8.934, 10.588, 18.158], [0.878, 1.861, 22.305], [6.135, 8.863, 22.304], [6.452, 10.611, 20.486], [4.978, 3.612, 21.876], [4.985, 8.125, 12.456], [2.636, 8.856, 18.699], [6.454, 7.113, 20.492], [4.986, 10.61, 21.876], [1.202, 10.612, 20.49], [3.728, 10.608, 20.295], [2.428, 10.384, 16.532], [8.978, 7.113, 20.292], [0.486, 6.738, 17.557], [2.321, 8.863, 20.778], [2.314, 1.862, 20.779], [2.608, 1.9, 18.738], [6.144, 5.566, 14.916], [1.204, 7.114, 20.484], [5.825, 3.887, 12.902], [10.229, 3.61, 21.878], [8.294, 1.576, 15.156], [7.57, 8.862, 20.779], [0.885, 8.86, 22.301], [5.128, 9.312, 18.179], [4.476, 0.721, 14.149], [8.777, 7.812, 16.162], [8.778, 5.834, 14.48], [5.19, 1.994, 14.829], [7.926, 9.0, 15.441], [1.036, 4.604, 12.303], [1.03, 8.884, 15.051], [1.675, 10.413, 15.042], [1.064, 5.333, 17.778], [9.239, 4.435, 14.048], [9.231, 2.438, 12.011], [3.191, 7.247, 16.72], [6.529, 8.942, 17.608], [8.497, 3.668, 12.844], [7.284, 6.395, 14.153], [8.099, 5.459, 18.405]]}, "run_times": ["melt and quench of 2 cells with the learned potential PET-MAD, 64 runs (160 atoms): 2,552 to 5,423 s each on 4 vCPUs (AMD EPYC, Intel Xeon).", "r²SCAN relaxation, 127 runs (160 atoms): 100 to 763 s each on 16 vCPUs (AMD EPYC, Intel Xeon).", "HSE06 single point, 4 runs (160 atoms): 381 to 795 s each on 16 vCPUs (AMD EPYC, Intel Xeon)."]}